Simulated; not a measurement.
{"formula": "AgSnH2F8", "space_group": "P-1", "property": "effective masses", "method": {"name": "r²SCAN+rVV10 without spin–orbit coupling or phonons, as the bare bands' conductivity masses, averaged over each edge's carriers at 300 K", "program": "The DFT code and BoltzTraP2 26.3.1"}, "notes": ["A carrier's mass is the harmonic mean over directions.", "The distance to the next band is the least at one k-point, among the states within 0.1 eV of the edge.", "Spin–orbit coupling on its heavy atoms can change the masses markedly.", "The moments are held in their order, which a real crystal may have lost at 300 K. Another order, even of nearly the same energy, can halve or double a heavy mass.", "Values are capped at 50 mₑ. A heavier mass is only rough, and the interpolation's noise can make it far too light.", "The remaining notes are on the crystal's structure and ground state.", "Without a U, the gap in r²SCAN+rVV10 of a compound with moments on an open d shell can be several times too narrow.", "r²SCAN+rVV10 can choose the wrong magnetic order, or give one to a crystal that really has none."], "caution": "Some of these results are doubtful; see the notes after them.", "values": {"electron_mass_mₑ": "over 50", "electron_masses_by_direction_mₑ": {"at 2° from b": 45, "at 15° from [101]": "over 50", "at 26° from the normal to the bc plane": "over 50"}, "electron_mass_within_layers_mₑ": "over 50", "electron_density_of_states_mass_mₑ": 21, "effective_density_of_conduction_states_at_300_K_per_cm3": 2.4e+21, "distance_to_the_next_conduction_band_of_its_spin_eV": 3.39, "hole_mass_mₑ": 39, "hole_masses_by_direction_mₑ": {"at 6° from b": 19, "normal to the ab plane": "over 50", "at 7° from the normal to the bc plane": "over 50"}, "hole_mass_within_layers_mₑ": 30, "hole_density_of_states_mass_mₑ": 16, "effective_density_of_valence_states_at_300_K_per_cm3": 1.5e+21, "distance_to_the_next_valence_band_of_its_spin_eV": 0.18}, "structure": {"cell": {"a": 4.553, "b": 4.721, "c": 6.919, "alpha": 99.24, "beta": 91.22, "gamma": 102.41}, "sites": [["Ag", "1a", 0, 0, 0], ["Sn", "1b", 0, 0, 0.5], ["H", "2i", 0.2795, 0.5412, 0.8412], ["F", "2i", 0.2081, 0.1753, 0.2746], ["F", "2i", 0.2417, 0.2778, 0.7298], ["F", "2i", 0.2681, 0.7423, 0.5065], ["F", "2i", 0.3081, 0.7088, 0.9567]], "relaxed_in": "r²SCAN+rVV10", "starting_structure": "a calculated one from the Alexandria database"}, "ground_state": {"method": "r²SCAN+rVV10", "program": "dft", "energy_above_hull_meV_per_atom": 57, "magnetic_order": "antiferromagnetic"}, "notes_on_the_results": {"notes": ["Electrons: 44.6 mₑ at 2° from b, 400 at 15° from [101] and 580 at 26° from the normal to the bc plane, with a harmonic mean of 110. Within the layers the mass runs from 44.6 mₑ at 2° from b to 430 at 4° from the normal to the ab plane, with a harmonic mean of 81, or 47.1 with the heavier counted as 50. Their density-of-states mass, with all bands and valleys, is 20.6 mₑ. At the edge's own wavevector, the next band of its spin lies 4.33 eV higher. Among the states within 0.1 eV of the edge, that vertical distance falls to about 3.39 eV.", "Holes: 19.3 mₑ at 6° from b, 63 normal to the ab plane and 100 at 7° from the normal to the bc plane, with a harmonic mean of 38.8. Within the layers the mass runs from 19.5 mₑ along b to 63 at 3° from the normal to the ab plane, with a harmonic mean of 29.8, or 28.1 with the heavier counted as 50. Their density-of-states mass, with all bands and valleys, is 15.6 mₑ. At the edge's own wavevector, the next band of its spin lies 0.33 eV lower. Among the states within 0.1 eV of the edge, that vertical distance falls to about 0.18 eV.", "The gap of these bands, 1.38 eV, is well under HSE06's, 3.18, so their edges may be other states than the real ones, or have other shapes.", "The magnetic cell is twice as large as the crystal's primitive cell. That folds the bands, so the next band can be the same one, brought from another wavevector."], "on_the_method": {"known_error": "We have no test on magnets or on bands as narrow as its electrons' and holes', whose masses depend strongly on the functional, and whose real carriers often hop as small polarons."}}, "run_times": {"this_property": ["r²SCAN+rVV10 single point with band energies, 4 runs (24 atoms, 160 k-points, spin-polarised): from 35 s (bands at 40 k-points) to 82 s (bands at 320 k-points) on 16 vCPUs (Intel Xeon), summing to 4.0 min.", "BoltzTraP2, band interpolation and Boltzmann transport (24 atoms, 8 bands, 101 irreducible k-points): 4 s on 4 vCPUs (AMD EPYC).", "Together these used 65 vCPU-minutes."]}}